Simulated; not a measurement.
{"formula": "PrAlO3", "space_group": "R-3c", "property": "relaxed structure and ground state", "method": {"name": "PBE0", "program": "our DFT code", "in_general": "The crystal is relaxed with density functional theory in our DFT code, a plane-wave PAW code, using PBE0, a hybrid functional with a quarter of exact exchange, with spin. DFT starts from a learned potential's guess (PET-MAD or PET-OMat) where that lies near the starting structure, and from the starting structure too where the guess goes far. A few collinear magnetic orders are tried wherever a moment survives, and the relaxation keeps the starting symmetry unless such an order lowers it. All this is at 0 K, for perfectly ordered crystals, without zero-point energy, spin–orbit coupling, a Hubbard U or long-range dispersion forces. Here r²SCAN relaxes each crystal first and searches its magnetic orders. PBE0 then relaxes it again on a coarser k-mesh, and its energy is corrected to the usual mesh by the change that r²SCAN shows between the two. In HSE06, where we tested it, that leaves an error of about 2 meV per atom in an insulator, and up to 20 in a metal. Where both functionals give a crystal no moments and a gap of over 0.15 eV, and r²SCAN shows that the coarser mesh displaces its structure, that is corrected in the same way.", "caveats": ["Holding 4f in the core can leave false steps in formation energy against La and Lu, which keep it in the valence. We haven't measured them in PBE0. A frozen 4f shell overstates the lanthanides' contraction. In our r²SCAN tests against measured cells, insulators' volumes were typically 2% too large with Pr or Nd and 1 to 2% too small with Dy to Tm, against 0.5% too large with Y, La or Lu.", "Our PAW files hold the 4f electrons of Pr in the core, as those of a trivalent ion, so its 4f moments and levels are left out unless a method treats that shell by name."]}, "notes": ["Pr is calculated as trivalent, with its 4f electrons held in the core, so their moment and levels are left out. Its PAW file is pslibrary's, regenerated by Quantum ESPRESSO 7.5's atomic code with an added f projector that was set by agreement with VASP.", "Holding 4f in the core can leave false steps in formation energy against La and Lu, which keep it in the valence. We haven't measured them in PBE0. A frozen 4f shell overstates the lanthanides' contraction. In our r²SCAN tests against measured cells, insulators' volumes were typically 2% too large with Pr or Nd and 1 to 2% too small with Dy to Tm, against 0.5% too large with Y, La or Lu."], "structure": {"cell": {"a": 5.345, "c": 12.964}, "sites": [["Pr", "6a", 0, 0, 0.25], ["Al", "6b", 0, 0, 0], ["O", "18e", 0.4568, 0, 0.25]], "relaxed_in": "PBE0", "starting_structure": "a calculated one from the Materials Project", "before_relaxation": {"space_group": "R-3c", "cell": {"a": 5.348, "c": 12.972}, "sites": [["Pr", "6a", 0, 0, 0.25], ["Al", "6b", 0, 0, 0], ["O", "18e", 0.4575, 0, 0.25]]}}, "values": {"volume_Å3_per_atom": 10.69, "density_g_per_cm3": 6.71, "formation_energy_eV_per_atom": -3.408, "band_gap_eV": 6.28, "least_direct_gap_eV": 6.33, "magnetic_order_without_4f_moments": "none"}, "notes_on_the_results": {"notes": ["Relaxed PrAlO₃: space group R-3c, 10 atoms in the primitive cell, 10.69 Å³ per atom, 6.71 g/cm³", "Neighbours: Pr has 12 O (3 at 2.44, 6 at 2.67 and 3 at 2.90 Å) [PrO₁₂ cuboctahedron]. Al has 6 O at 1.90 Å [AlO₆ octahedron]. O has 2 Al at 1.90 Å (166° apart) and 4 Pr (1 at 2.44, 2 at 2.67 and 1 at 2.90 Å). The shortest Pr–Al distance is 3.24 Å, Pr–Pr 3.77 Å and Al–Al 3.77 Å.", "Formation energy: −3.408 eV per atom, from double hcp Pr (space group P6_3/mmc), fcc Al (space group Fm-3m) and O₂ molecules.", "Magnetism: no moments. Pr's 4f moment is left out, since its 4f electrons are held in the core.", "r²SCAN had relaxed the crystal to 10.75 Å³ per atom.", "Band gap (PBE0): 6.28 eV, indirect, from the zone-boundary point k = (0, 0.5, 1) to Γ. The least direct gap is 6.33 eV, at Γ. On this structure r²SCAN's gap is 4.56 eV, and its least direct gap is 4.60 eV. Here k is in the reciprocal axes of the conventional cell."]}, "run_times": {"this_calculation": ["Our DFT code, r²SCAN single point, 4 runs (10 atoms): from 3 s (3×3×3 k-mesh) to 8 s (108 k-points, spin-polarised) on 4 vCPUs (AMD EPYC), summing to 23 s.", "Our DFT code, r²SCAN relaxation (10 atoms, 108 k-points, 6 steps): 9 s on 4 vCPUs (AMD EPYC).", "Our DFT code, PBE0 relaxation (10 atoms, 3×3×3 k-mesh, 5 steps): 19 s on 16 vCPUs (AMD EPYC).", "Our DFT code, r²SCAN single point with band energies, 2 runs (10 atoms, 108 k-points): 2 s (bands at 8 k-points) and 10 s (bands at 66 k-points) on 4 vCPUs (AMD EPYC).", "Our DFT code, PBE0 single point (10 atoms, 4×4×4 k-mesh): 6 s on 16 vCPUs (AMD EPYC).", "Together these used 9.6 vCPU-minutes."]}}